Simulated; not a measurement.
{"fragment": "H2", "formula": "H2", "face": "Rh(111)", "about": "Part of a network of reactions for the thermal atomic layer deposition of Rh on itself. The slab was cut from the crystal at rev-vdW-DF2's lattice (a = 3.811 Å), and is 6.6 Å thick, with its lowest 50% of atoms held. In rev-vdW-DF2's tests of this slab with Cl, CO and an adatom, a finer k-mesh than the energies' moved an energy of adsorption by up to 0.01 eV (0.6%), a wider cell (where the site was the same) by 0.04 eV (2.1%), and more held layers by 0.06 eV (3.0%), where the percentages are of those energies' mean size. The clean slab has no moment in rev-vdW-DF2, but r²SCAN+rVV10 has a magnetic state that is 3 meV an atom lower, which isn't used.", "method": "Plane-wave PAW DFT. rev-vdW-DF2 made the structures and vibrations, from starts that learned potentials proposed, and r²SCAN+rVV10, optB88-vdW and RPBE are single points on those structures. optB88-vdW is close kin to rev-vdW-DF2, so their agreement shows little, and RPBE has no dispersion, so it binds large fragments too weakly. A star marks what is adsorbed. Each fragment is alone in its cell on a clean face, where a film that grows is crowded and rough. Energies are electronic, with no zero-point energy unless they say so. The slab is Rh64, with its lowest 32 atoms held, in a cell of 1.01 nm² by 22.5 Å, with a dipole correction. Its k-mesh is 2×2 shifted for structures and 3×3 shifted for energies, which are extrapolated from a Gaussian smearing of 0.2 eV. Each energy had a search for lower electronic states. rev-vdW-DF2's also tested for a magnet, and the other methods have spin only where it found one. Free molecules and solids were relaxed in rev-vdW-DF2 too, in cells and meshes of their own, and each method has one cutoff for them and the slab. Atoms count as bonded within 1.22 times the sum of their covalent radii plus 0.1 Å, and hollows of different stacking aren't told apart. Wavenumbers are with the slab held still, so by the reduced mass the stretch of a bond to one of its atoms is too low, by up to about half where that atom is much the lighter.", "search": "The learned potential PET-MAD relaxed 40 starts, which were made by bringing the free molecule down onto the face, and as that could put its centre on the slab, 24 more that were docked. It then tried 16 changes to the lowest. Another learned potential relaxed 48 more starts. DFT relaxed 2 of the proposed structures.", "known_errors": ["Against 9 binding energies of H, O and small molecules on Ru, Rh and Ir, derived from measurements, the mean absolute error was 0.33 eV (29% of the mean size) in rev-vdW-DF2, 0.49 (43%) in r²SCAN+rVV10, 0.33 (29%) in optB88-vdW and 0.29 (25%) in RPBE. In rev-vdW-DF2, all of them were too strong. RPBE's error is mostly that of NH₃ and two alkanes, which it binds too weakly or not at all. In rev-vdW-DF2, 7 differences between them of over 0.2 eV (0.61 on average) were 25% off, and 100% had the right sign. So rev-vdW-DF2 missed our pass mark (0.2 eV and 25%, with differences under 50% off and 85% right in sign). Trends between faces are barely tested. No measured case had a halogen, a precursor or a large ligand, or was on Mo or a compound.", "A random 75 early fragments were searched again, about three times as hard and from another seed. In rev-vdW-DF2 that found a state over 0.1 eV lower (3% of a mean formation energy) in 6 of them, by at most 0.8 eV. The larger ones among them had had about 50 to 65 starts on PET-MAD, where later ones have 112."], "first_starts_that_became_something_else_on_PET-MAD": {"2 H*": 30}, "adsorption_energy_eV": {"reaction": "H2(g) → H2*", "rev-vdW-DF2": -0.47, "r²SCAN+rVV10": -0.65, "optB88-vdW": -0.39, "RPBE": -0.22, "range": "0.43 eV, 99% of their mean size (0.26 eV without RPBE)", "signs": "agree"}, "desorption": {"about": "Whole, by detailed balance with an ideal gas, assuming that every collision sticks with no barrier, on 15 sites a nm². It may react sooner. The adsorbate's atoms vibrate harmonically on a rigid slab, with imaginary modes and those under 50 cm⁻¹ raised to that, which understates the entropy of what is loosely bound.", "°C": [200, 300, 400], "rev-vdW-DF2_zero_point_change_on_adsorbing_eV": 0.07, "free_energy_of_adsorption_at_10_Pa_eV": {"rev-vdW-DF2": [0.44, 0.62, 0.81], "r²SCAN+rVV10": [0.25, 0.44, 0.62], "optB88-vdW": [0.52, 0.7, 0.89], "RPBE": [0.68, 0.87, 1.05]}, "log10_rate_constant_per_s": {"rev-vdW-DF2": [9.4, 10.2, 10.7], "r²SCAN+rVV10": [7.4, 8.6, 9.3], "optB88-vdW": [10.3, 10.9, 11.3], "RPBE": [12.0, 12.3, 12.6], "range": [4.6, 3.7, 3.3], "range_without_RPBE": [2.9, 2.3, 2.0]}}, "in_rev-vdW-DF2": {"bonded": "H to 1 Rh (×2)", "bonds_to_the_slab_Å": {"H1–Rh(s)": [1.67], "H2–Rh(s)": [1.67]}, "own_bonds_Å": {"H1–H2": 0.95}, "bader_charge_e": 0.02, "bader_charges_e": {"H1": 0.01, "H2": 0.01}, "work_function_eV": {"clean": 5.43, "with_it": 5.23}, "d_band_centre_of_the_bonded_atoms_when_clean_eV": -1.77, "largest_move_of_a_slab_atom_Å": 0.14, "wavenumbers_cm-1": "94 258 318 764 1803 2208", "poses_and_their_eV_above_it_on_the_structures_mesh": [["H to 1 Rh (×2)", 0.0], ["no bond to the slab", 0.44]], "structure_Å": "H1 0.00 0.00 1.73; H2 0.83 -0.47 1.75; Rh(s) 0.44 -0.25 0.14"}, "run_times": ["a search for a fragment's poses with the learned potential PET-MAD (66 atoms): 152 s on 16 vCPUs (AMD EPYC).", "relaxations with a learned potential, and not DFT (66 atoms): 2 s on one shared H100.", "rev-vdW-DF2 relaxation of a slab, 3 runs (64 to 66 atoms): 27 to 73 s each on 16 vCPUs (AMD EPYC).", "rev-vdW-DF2 single point on a slab, with a search for lower electronic states, 3 runs (64 to 66 atoms): 21 to 293 s each on 16 vCPUs (AMD EPYC).", "r²SCAN+rVV10 single point on a slab, with a search for lower electronic states, 2 runs (64 to 66 atoms): 90 to 103 s each on 16 vCPUs (AMD EPYC).", "optB88-vdW single point on a slab, with a search for lower electronic states, 2 runs (64 to 66 atoms): 33 to 43 s each on 16 vCPUs (AMD EPYC).", "RPBE single point on a slab, with a search for lower electronic states, 2 runs (64 to 66 atoms): 26 s each on 16 vCPUs (AMD EPYC).", "rev-vdW-DF2 force constants of an adsorbate by finite differences in the DFT code (66 atoms): 131 s on 16 vCPUs (AMD EPYC)."]}